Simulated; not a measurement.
{"material": "amorphous Mo₇₂Al₂₈", "family": "amorphous metals", "design": {"base": "Mo", "second": "Al", "second_percent": 28, "third": null, "third_percent": 0, "fourth": null, "fourth_percent": 0}, "nominal_atomic_percent": {"Al": 28.0, "Mo": 72.0}, "method": "One cell of this glass, which learned potentials quenched from the melt and DFT then relaxed. One cell's values scatter about the glass's. So fast a quench leaves more disorder than a real glass has, and the composition may really crystallise or unmix. VASP then calculated the cells in r²SCAN at one k-point, without spin. A cell counts as relaxed if no force is over 0.15 eV/Å. For the moduli, our DFT code relaxed the atoms of this cell further, to a tolerance of 0.01 eV/Å, in r²SCAN at one k-point, at VASP's volume and with spin treated as in VASP. No atom moved by more than 0.03 Å. Our DFT code then relaxed the atoms again under each of six strains, at ±1%. A cell gives no moduli if an atom then moves by over 0.15 Å. One k-point is coarse for a metal, so a finer mesh could move the moduli either way. The moduli are Voigt's averages, an upper bound. Neighbours are counted within the mean of their solid-angle shells, and their means are over the atoms. The mean bond length is over all those pairs. The check against measurements used each kind of bond's median instead, and not this mean. The formation energy is from the elements' crystals and molecules, whose runs had their own cutoff and k-meshes, with no correction.", "check_against_measurements": {"summary": "Against measurements on amorphous metals, this method's mean error, and its root-mean-square error in a change, were: density 3% high and 9% (31 cases); Young's modulus 9% low and 17% (58 cases, and 2 with no value). Over amorphous materials of all sorts, they were 1% high and 2% for 50 bond lengths, and 1% high and 13% for 53 coordination numbers. No formation energy or thermal conductivity was compared. Magnetisations were compared almost only for alloys rich in Fe, Co and Ni. The spins start parallel, so a dilute alloy can keep a moment here and really be no ferromagnet, as Co₄₅Y₅₅ did, with 0.12 T. Moduli for which DFT relaxed the atoms under strain, as here, weren't compared with measurements. In those that were, a learned potential proposed how the atoms shift, which relaxes them less fully, and so gives stiffer values. So this record's method is probably further below measured moduli, on average, than that comparison shows.", "properties": {"density": {"bar": "missed, with an error in a change of 9%, against a bar of 5.5% and 80% for predicting no change", "least_change_taken_as_resolved": "10%"}, "Young's modulus": {"bar": "unchecked", "least_change_taken_as_resolved": "22%"}}}, "atoms_in_the_cell": {"Al": 28, "Mo": 72}, "density_g_per_cm3": 8.092, "youngs_modulus_gpa": 129.199, "mean_coordination": 12.54, "mean_bond_length_angstrom": 2.858, "formation_energy_ev_per_atom": 0.098, "bulk_modulus_gpa": 197.349, "shear_modulus_gpa": 46.445, "failures": [], "structure_from_the_learned_potential": {"cubic_cell_side_angstrom": 11.634, "positions_angstrom": {"Al": [[4.656, 7.796, 1.15], [4.074, 0.199, 8.855], [6.033, 10.967, 7.211], [2.951, 3.852, 2.762], [1.262, 3.044, 0.182], [4.023, 11.582, 3.766], [0.678, 8.71, 5.369], [0.093, 5.418, 11.128], [7.203, 7.697, 4.802], [1.38, 11.519, 4.43], [8.901, 1.178, 9.571], [4.967, 4.252, 9.795], [9.303, 0.693, 5.035], [4.771, 7.23, 3.838], [1.239, 2.141, 9.286], [0.262, 8.371, 2.057], [10.297, 3.805, 3.389], [8.233, 11.109, 2.816], [5.017, 1.719, 6.347], [1.125, 4.46, 4.54], [6.473, 4.976, 4.583], [7.882, 4.509, 1.623], [10.136, 10.235, 1.192], [5.107, 9.265, 5.51], [10.995, 0.846, 11.524], [8.578, 3.791, 8.22], [8.573, 8.114, 0.379], [5.107, 0.363, 11.306]], "Mo": [[4.099, 6.758, 10.239], [1.995, 10.213, 8.554], [6.81, 10.78, 9.654], [1.615, 0.975, 7.011], [7.19, 8.519, 7.359], [2.731, 2.174, 4.847], [6.604, 9.972, 0.701], [3.924, 9.545, 10.666], [3.449, 11.075, 6.281], [5.316, 6.713, 6.396], [11.384, 0.013, 9.065], [3.58, 5.775, 7.84], [10.479, 4.693, 6.127], [7.688, 1.312, 7.145], [6.047, 4.061, 7.215], [4.711, 8.763, 8.358], [10.732, 5.842, 8.68], [0.63, 5.075, 1.969], [6.59, 8.177, 10.386], [3.349, 1.5, 1.626], [2.486, 6.609, 2.718], [5.669, 2.971, 0.657], [3.471, 2.913, 7.95], [11.367, 8.832, 8.294], [10.412, 1.824, 7.404], [5.934, 0.612, 2.104], [8.135, 5.934, 6.615], [9.36, 10.204, 10.353], [1.789, 7.606, 9.339], [3.961, 4.357, 5.38], [10.195, 3.345, 0.733], [3.322, 4.955, 0.346], [6.227, 5.784, 11.557], [8.082, 10.087, 5.361], [0.724, 9.87, 11.099], [6.483, 6.106, 8.779], [1.065, 11.16, 1.775], [3.521, 2.362, 10.623], [7.004, 6.982, 2.22], [8.93, 7.944, 9.07], [6.149, 1.873, 9.23], [2.733, 8.526, 6.82], [2.589, 6.616, 5.243], [8.336, 3.19, 5.47], [9.769, 7.926, 6.074], [9.01, 10.605, 7.79], [10.786, 10.172, 3.83], [5.955, 9.603, 3.106], [11.18, 10.852, 6.466], [2.019, 4.728, 9.541], [0.732, 6.425, 6.922], [9.998, 6.207, 1.515], [5.123, 5.085, 2.31], [11.235, 6.664, 4.068], [10.901, 7.847, 10.927], [6.582, 0.461, 4.768], [2.214, 0.234, 10.913], [2.07, 7.441, 0.334], [1.174, 3.793, 7.113], [10.366, 1.03, 2.483], [0.845, 2.324, 2.745], [8.944, 5.699, 10.7], [7.969, 0.957, 0.431], [8.028, 2.256, 2.999], [5.28, 2.621, 3.68], [9.014, 8.52, 3.073], [3.651, 10.397, 1.416], [11.487, 2.086, 5.119], [7.628, 3.371, 10.736], [10.661, 3.294, 9.854], [8.854, 5.822, 4.057], [2.666, 9.152, 3.472]]}}, "structure_relaxed_by_dft": {"cubic_cell_side_angstrom": 11.629, "positions_angstrom": {"Al": [[4.708, 7.808, 1.041], [4.195, 0.175, 8.816], [6.075, 10.847, 7.151], [2.957, 3.923, 2.848], [1.237, 3.146, 0.197], [3.965, 11.607, 3.755], [0.598, 8.745, 5.407], [0.026, 5.46, 11.171], [7.156, 7.684, 4.738], [1.391, 11.42, 4.564], [8.923, 1.182, 9.525], [4.875, 4.25, 9.713], [9.282, 0.722, 4.949], [4.851, 7.267, 3.715], [1.123, 2.156, 9.358], [0.304, 8.405, 2.086], [10.315, 3.772, 3.491], [8.258, 11.101, 2.746], [4.991, 1.614, 6.389], [1.129, 4.417, 4.637], [6.483, 4.911, 4.557], [7.883, 4.567, 1.69], [10.279, 10.325, 1.193], [5.02, 9.169, 5.471], [11.036, 0.922, 11.478], [8.522, 3.776, 8.248], [8.644, 8.337, 0.35], [5.118, 0.39, 11.269]], "Mo": [[4.058, 6.762, 10.178], [2.032, 10.169, 8.521], [6.856, 10.739, 9.647], [1.584, 0.918, 7.109], [7.232, 8.446, 7.324], [2.695, 2.149, 4.86], [6.539, 10.007, 0.63], [3.979, 9.537, 10.617], [3.477, 11.055, 6.289], [5.297, 6.637, 6.338], [11.436, 11.532, 9.048], [3.54, 5.707, 7.805], [10.445, 4.679, 6.163], [7.665, 1.274, 7.118], [6.045, 3.924, 7.151], [4.747, 8.69, 8.254], [10.674, 5.863, 8.697], [0.66, 5.216, 2.06], [6.557, 8.074, 10.421], [3.238, 1.527, 1.582], [2.598, 6.704, 2.571], [5.608, 2.928, 0.714], [3.396, 2.873, 7.949], [11.299, 8.786, 8.335], [10.3, 1.805, 7.339], [5.886, 0.616, 2.095], [8.051, 5.873, 6.571], [9.455, 10.299, 10.349], [1.72, 7.583, 9.307], [3.964, 4.275, 5.466], [10.199, 3.437, 0.818], [3.369, 4.944, 0.384], [6.124, 5.622, 11.566], [8.093, 10.051, 5.302], [0.835, 9.846, 11.148], [6.521, 5.997, 8.84], [1.18, 11.281, 1.842], [3.505, 2.38, 10.649], [7.113, 7.109, 1.964], [8.884, 7.914, 9.126], [6.181, 1.977, 9.276], [2.702, 8.474, 6.801], [2.679, 6.633, 5.167], [8.329, 3.191, 5.463], [9.747, 7.847, 6.067], [8.947, 10.567, 7.793], [10.768, 10.266, 3.841], [5.953, 9.647, 3.101], [11.114, 10.929, 6.506], [1.987, 4.712, 9.594], [0.738, 6.387, 6.865], [9.96, 6.282, 1.557], [5.147, 5.088, 2.302], [11.3, 6.605, 4.105], [10.928, 7.895, 10.929], [6.599, 0.444, 4.734], [2.292, 0.189, 10.806], [2.085, 7.469, 0.247], [1.087, 3.739, 7.191], [10.366, 1.112, 2.436], [0.879, 2.422, 2.715], [8.817, 5.765, 10.822], [7.969, 0.948, 0.389], [7.96, 2.25, 2.968], [5.203, 2.579, 3.725], [9.065, 8.527, 3.11], [3.627, 10.36, 1.4], [11.525, 2.028, 5.165], [7.792, 3.263, 10.897], [10.59, 3.418, 9.886], [8.887, 5.892, 4.042], [2.666, 9.172, 3.553]]}}, "run_times": ["melt and quench on the learned potential PET-MAD-S 1.6, 6 runs (100 atoms): 3,412 to 6,664 s each on 4 vCPUs (AMD EPYC, Intel Xeon).", "tight r²SCAN relaxation in our DFT code, 6 runs (100 atoms): 28 to 80 s each on 16 vCPUs (AMD EPYC, Intel Xeon).", "r²SCAN relaxations in our DFT code at a strain of each sign, 26 runs (100 atoms): 50 to 135 s each on 16 vCPUs (AMD EPYC, Intel Xeon)."]}